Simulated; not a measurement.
{"formula": "Cu", "space_group": "Fm-3m", "property": "dilute substitutional solute", "of": {"solute": "Hf"}, "method": {"name": "r²SCAN supercell, relaxed in a fixed cell and corrected for its strain", "program": "dft", "known_error": "In pure non-magnetic metals, plain r²SCAN missed 22 measured heats of solution by 0.13 eV on average and up to 0.5, 32 changes of volume by 0.6 Å³ and up to 3.8, with transition metals' the worst, and 18 bindings with a vacancy by 0.07 eV and up to 0.2, and all three heats at saturation were 0.3 to 0.7 eV too high."}, "notes": ["One atom of Hf took the place of one of Cu in a supercell of 64 atoms that repeats every 10.1 Å, and the atoms were relaxed in the fixed cell.", "No site between the atoms was calculated. Each relaxation kept its starting symmetry, so a lower form with less would have been missed. Zero-point motion and the entropy of vibrations are left out."], "caution": "Some of these results are doubtful; see the notes after them.", "structure": {"cell": {"a": 3.577}, "sites": [["Cu", "4a", 0, 0, 0]], "relaxed_in": "r²SCAN", "starting_structure": "a measured one from the Crystallography Open Database"}, "values": {"replaces": "Cu", "heat_of_solution_from_its_element_eV": 0.52, "heat_of_solution_at_saturation_eV": 1.32, "change_of_volume_Å3_per_solute_atom": 10.9, "strongest_binding_with_a_neighbouring_vacancy_eV": 0.3}, "ground_state": {"method": "r²SCAN", "program": "dft", "energy_above_hull_meV_per_atom": 0, "magnetic_order": "none"}, "notes_on_the_results": {"notes": ["Its heat of solution is 0.52 eV, counted from hcp Hf (space group P6_3/mmc). At saturation the heat is 1.32 eV, with a chemical potential, counted from the element at 0 K, of −0.80 eV for Hf, in equilibrium with solid HfCu₅ (structure by analogy). That heat depends on how stable solid HfCu₅ really is, for which only a predicted structure was used. The higher that is, the less dissolves.", "Relaxing moves the nearest atoms: 12 Cu by 0.08 Å outwards on average. By the cell's stress and the host's bulk modulus, each atom of Hf would swell the crystal by 10.9 Å³, or 96% of a mean atom's volume. For the fixed cell's strain, 0.05 eV has been taken off its energy there. For so large a misfit, larger cells changed the heats by up to 0.2 eV in our tests. No moment was put on the solute.", "Its binding energy with a vacancy of Cu at 2.53 Å is 0.30 eV, so they attract. There the Hf moves 0.34 Å towards the empty site. That is counted from the solute and the vacancy in cells of their own, with every cell corrected for its strain.", "The remaining notes are on the crystal's structure and ground state.", "Only estimates put some other structures of this formula higher, so one may still be lower. They rest partly on a stored DFT result in the DFT code's r²SCAN+rVV10, shifted by a fit to the scale of the DFT code's r²SCAN, and partly on structures that a learned potential relaxed, and DFT didn't."]}, "run_times": {"this_property": ["Choice of a supercell: 6 s on 16 vCPUs (AMD EPYC).", "r²SCAN single point, 3 runs (1 atom, 24×24×24 k-mesh): 4 to 5 s each on 4 vCPUs (AMD EPYC), summing to 14 s.", "r²SCAN single point, 6 runs: from 35 s (63 atoms, 3×3×3 k-mesh, spin-polarised) to 4.7 min (63 atoms, 6×6×6 k-mesh) on 16 vCPUs (AMD EPYC), summing to 10 min.", "r²SCAN relaxation in a fixed cell, 6 runs (3×3×3 k-mesh): from 21 s to 88 s (both of those: 64 atoms, 4 steps) on 16 vCPUs (AMD EPYC), summing to 4.5 min.", "Together these used 3.9 vCPU-hours.", "Its runs, timed or not, include those on the perfect crystal, but not any shared ones behind its elements' energies and its competing phases."]}}